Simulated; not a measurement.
{"formula": "Pb2Se5", "space_group": "P1", "property": "spin–orbit splittings at the band edges", "method": {"name": "r²SCAN with spin–orbit coupling", "program": "dft", "known_error": "In our tests on 11 semiconductors with no atom heavier than tellurium, r²SCAN's split-off energies were typically 5% under the measured ones (in Carrier and Wei, arXiv:cond-mat/0403409), while its gaps are usually too narrow, and its spin splittings have had only one test against measurement (Sakano et al., arXiv:1205.3005)."}, "notes": ["The bands, and so the gap, were made self-consistent with spin–orbit coupling, with no atom moved.", "Coordinates of k are in the reciprocal axes of the conventional cell.", "The remaining notes are on the crystal's structure and ground state.", "The ground state's two gaps alone don't show whether spin–orbit coupling has inverted the bands.", "Without spin–orbit coupling, the gap in r²SCAN+rVV10 of a compound of Pb, Bi or Po can be far wider than the real one, as it is in PbTe and Bi₂Te₃."], "caution": "Some of these results are doubtful; see the notes after them.", "structure": {"cell": {"a": 5.412, "b": 6.06, "c": 6.213, "alpha": 95.35, "beta": 94.67, "gamma": 106.42}, "sites": [["Pb", "1a", 0, 0, 0], ["Pb", "1a", 0.2205, 0.483, 0.4666], ["Se", "1a", -0.0156, -0.0627, 0.4948], ["Se", "1a", 0.1411, 0.5626, 0.99], ["Se", "1a", 0.5566, 0.5569, 0.8929], ["Se", "1a", 0.5732, 0.246, 0.2475], ["Se", "1a", 0.5778, 1.0054, 0.5402]], "relaxed_in": "r²SCAN+rVV10", "starting_structure": "a calculated one from the Alexandria database"}, "values": {"r²SCAN_gap_without_the_coupling_eV": 0.29, "r²SCAN_gap_with_the_coupling_eV": 0.22, "valence_top_at": "near k = (−0.02, 0.02, 0.5)", "conduction_bottom_at": "near k = (0.49, 0.09, −0.43)", "valence_spin_splitting_meV": 6, "valence_spin_splitting_coefficient_α_eV_Å": 0.19, "conduction_spin_splitting_meV": 74, "conduction_spin_splitting_coefficient_α_eV_Å": 0.57}, "ground_state": {"method": "r²SCAN+rVV10", "program": "dft", "energy_above_hull_meV_per_atom": 88, "magnetic_order": "none"}, "notes_on_the_results": {"notes": ["In so narrow a gap the coupling may have inverted the bands, which this calculation doesn't check.", "r²SCAN's gap with the coupling, 0.22 eV, is well under HSE06's with spin–orbit coupling, 0.60, which can make the spin splittings many times too large.", "Without the coupling, neither edge is a threefold level that lies clear of the other bands, so no split-off energy is given.", "Spins at the valence edge: the band's two branches lie 5.6 meV apart. The edge lies 0.029 Å⁻¹ from the zone-boundary point k = (0, 0, 0.5), where time reversal makes them meet, and under 1 meV higher than the band there. Near that point they part by 2αk, with a linear coefficient α of 0.19 eV Å roughly along [2 −1 −3], 0.14 roughly along [3 3 1], and next to nothing at right angles to both. The edge's offset is partly in a direction with less splitting, and parts the levels only as 0.015 Å⁻¹ would at the largest α. The spins mix Rashba's pattern with a radial one. Their component along any one axis makes up at most 63% of their squared length, with each direction of k weighted by its splitting squared. Rashba's pattern makes up 45% of the spins' squared length, with the same weights.", "Spins at the conduction edge: the band's two branches lie 74 meV apart. The edge lies 0.121 Å⁻¹ from the zone-boundary point k = (0.5, 0, −0.5), where time reversal makes them meet, and 30 meV lower than the band there. Near that point they part by 2αk, with a linear coefficient α of 0.57 eV Å along [3 −2 1], 0.33 roughly along [2 3 3], and next to nothing at right angles to both. The edge's offset is partly in a direction with less splitting, and parts the levels only as 0.076 Å⁻¹ would at the largest α. The spins mix Rashba's pattern with a radial one. Their component along any one axis makes up at most 75% of their squared length, with each direction of k weighted by its splitting squared. Rashba's pattern makes up 57% of the spins' squared length, with the same weights.", "The remaining notes are on the crystal's structure and ground state.", "The crystal's relaxation moved far from the starting structure."]}, "run_times": {"this_property": ["r²SCAN single point, 2 runs (7 atoms): 18 s (48 k-points) and 59 s (210 k-points) on 4 vCPUs (AMD EPYC).", "r²SCAN single point with band energies (7 atoms, 120 k-points, bands at 356 k-points): 15 s on 16 vCPUs (AMD EPYC).", "r²SCAN single point with band energies, 2 runs (7 atoms, 120 k-points): 31 s (bands at 30 k-points) and 49 s (bands at 75 k-points) on 4 vCPUs (AMD EPYC).", "r²SCAN+SOC single point with band energies (7 atoms, 80 k-points, with a search for the band edges over many further k-points): 65 s on 16 vCPUs (AMD EPYC).", "Together these used 32 vCPU-minutes."]}}